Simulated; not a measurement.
{"formula": "CrFe5Al2", "space_group": "I4/mmm", "property": "relaxed structure and formation energy", "method": {"name": "r²SCAN", "program": "dft", "known_error": "On magnetic metals in our tests, it missed measured formation enthalpies by 0.08 eV per atom and volumes by 2% on average. Its competing phases and elements may have used any of our builds. Put on one zero, their energies agreed within 0.13 meV per atom in nine of ten, but about one magnetic run in fifty ended in another state."}, "notes": ["A learned potential took the relaxation's first steps, and DFT finished it. No distortion of lower symmetry was looked for, except any that an order of spins or orbitals brings, so the crystal may be unstable against one.", "The hull is built from a list of measured and predicted phases of these elements, in the same method. Most of those were relaxed by a learned potential and then loosely by DFT, which in a few left the potential's cell as it was.", "In our tests the cohesive energies of 22 transition metals missed by 0.4 eV per atom on average, and a compound carries its elements' errors in proportion.", "The states at the Fermi level are averaged over about 0.1 eV.", "A label such as Fe1 counts that element's sites, in the structure's order.", "The formation energy is relative to antiferromagnetic bcc Cr, ferromagnetic bcc Fe and fcc Al.", "Our list of phases has no other structure of this formula, so none was compared.", "r²SCAN puts the magnetic metals Cr, Fe and Co too low in energy beside many of their compounds, so one that has been made can seem unstable, most of all where that element is among its competing phases. In our tests, the formation energies of CoSb, Co₂P, Zr₂Co, HfCo₂, FeGe, FeSi and Cr₃Si lay about 0.1 to 0.2 eV per atom above measured ones, but those of Pt's alloys with Cr or Fe (CrPt₃, FePt, FePt₃ and Fe₃Pt) lay about as far below.", "r²SCAN can give a metal moments that are too large, or that the real one lacks, and can choose the wrong order."], "caution": "Some of these results are doubtful; see the notes after them.", "values": {"formation_energy_eV_per_atom": -0.001, "energy_above_hull_meV_per_atom": 179, "cohesive_energy_eV_per_atom": 4.25, "band_gap_eV": 0.0, "states_at_fermi_level_per_eV_per_atom": 0.6, "unenhanced_sommerfeld_coefficient_mJ_per_K2_per_mol_of_atoms": 1.4, "density_g_per_cm3": 6.39, "volume_Å3_per_atom": 12.52, "magnetic_order": "ferrimagnetic", "kind_of_order_is_decided_in_this_method": true, "net_moment_μB_per_formula_unit": 9.66, "dimensions_of_bonding": 3, "is_polar": false, "nearest_neighbours_Å": {"Cr–Fe": 2.53, "Fe–Al": 2.53, "Fe–Fe": 2.53}, "neighbours": {"Cr": "8 Fe at 2.53 Å and 2 Al at 2.75 Å", "Fe1": "8 Fe at 2.53 Å and 2 Al at 2.67 Å", "Fe2": "4 Al (2 at 2.53 and 2 at 2.57 Å), 2 Cr at 2.53 Å and 4 Fe (2 at 2.53, 1 at 2.67 and 1 at 2.74 Å)", "Al": "9 Fe (4 at 2.53, 4 at 2.57 and 1 at 2.67 Å) and 1 Cr at 2.75 Å"}, "shortest_distances_of_other_pairs_Å": {"Al–Al": 3.04}, "lowest_mixture_of_other_formulas": [{"formula": "Fe3Al", "space_group": "R-3m", "share_of_atoms": 0.75, "formation_energy_eV_per_atom": -0.188, "structure_is_from": "our own calculations"}, {"formula": "Cr4Al", "space_group": "I4/m", "share_of_atoms": 0.156, "formation_energy_eV_per_atom": -0.113, "structure_is_from": "Alexandria"}, {"formula": "Fe2Al", "space_group": "P-3m1", "share_of_atoms": 0.094, "formation_energy_eV_per_atom": -0.227, "structure_is_from": "Alexandria"}], "energy_above_that_mixture_meV_per_atom": 179}, "structure": {"cell": {"a": 4.302, "c": 10.823}, "sites": [["Cr", "2a", 0, 0, 0], ["Fe", "2b", 0, 0, 0.5], ["Fe", "8g", 0, 0.5, 0.1234], ["Al", "4e", 0, 0, 0.2536]], "relaxed_in": "r²SCAN", "before_relaxation": {"source": "a calculated one from the Alexandria database", "space_group": "I4/mmm", "cell": {"a": 3.992, "c": 11.44}, "sites": [["Cr", "2a", 0, 0, 0], ["Fe", "2b", 0, 0, 0.5], ["Fe", "8g", 0, 0.5, 0.1195], ["Al", "4e", 0, 0, 0.2507]]}}, "notes_on_the_results": {"notes": ["In a separate calculation of its elastic constants at 0 K, a strain lowered the structure's energy, so it came out mechanically unstable. These values are for it undistorted."]}, "run_times": {"relaxation_and_ground_state": ["The learned potential PET-OMat, first guess at the structure, which DFT may not use (8 atoms): 10 s on 4 vCPUs (AMD EPYC).", "r²SCAN single point, 2 runs (8 atoms, spin-polarised): 30 s (100 k-points) and 84 s (400 k-points, light settings) on 4 vCPUs (Intel Xeon).", "r²SCAN relaxation, 10 runs (spin-polarised): from 12 s (8 atoms, 400 k-points, 2 steps) to 93 s (16 atoms, 200 k-points, 12 steps) on 16 vCPUs (Intel Xeon), summing to 5.8 min.", "r²SCAN single point, 26 runs: from 9 s (8 atoms, 400 k-points, light settings) to 58 s (8 atoms, 400 k-points, spin-polarised, light settings) on 4 vCPUs (Intel Xeon), summing to 9.9 min.", "r²SCAN single point, 9 runs (16 atoms, spin-polarised): from 10 s (200 k-points, light settings) to 27 s (432 k-points) on 16 vCPUs, summing to 2.4 min.", "r²SCAN single point with band energies (8 atoms, 864 k-points, bands at 199 k-points, spin-polarised): 16 s on 16 vCPUs (Intel Xeon).", "Together these used 3.1 vCPU-hours."]}}